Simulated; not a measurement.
{"formula": "Co14NiPd", "space_group": "Amm2", "property": "relaxed structure and formation energy", "method": {"name": "r²SCAN", "program": "dft", "known_error": "On magnetic metals in our tests, it missed measured formation enthalpies by 0.08 eV per atom and volumes by 2% on average. Its competing phases and elements may have used any of our builds. Put on one zero, their energies agreed within 0.13 meV per atom in nine of ten, but about one magnetic run in fifty ended in another state."}, "notes": ["A learned potential took the relaxation's first steps, and DFT finished it. No distortion of lower symmetry was looked for, except any that an order of spins or orbitals brings, so the crystal may be unstable against one.", "The hull is built from a list of measured and predicted phases of these elements, in the same method. Most of those were relaxed by a learned potential and then loosely by DFT, which in a few left the potential's cell as it was.", "In our tests the cohesive energies of 22 transition metals missed by 0.4 eV per atom on average, and a compound carries its elements' errors in proportion.", "The states at the Fermi level are averaged over about 0.1 eV.", "A label such as Co1 counts that element's sites, in the structure's order.", "The formation energy is relative to ferromagnetic fcc Co (lower in r²SCAN than its usual form), ferromagnetic fcc Ni and fcc Pd (ferromagnetic in r²SCAN, unlike the real metal; the moments lower that metal by about 10 meV per Pd atom).", "Our list of phases has no other structure of this formula, so none was compared.", "r²SCAN puts the magnetic metals Cr, Fe and Co too low in energy beside many of their compounds, so one that has been made can seem unstable, most of all where that element is among its competing phases. In our tests, the formation energies of CoSb, Co₂P, Zr₂Co, HfCo₂, FeGe, FeSi and Cr₃Si lay about 0.1 to 0.2 eV per atom above measured ones, but those of Pt's alloys with Cr or Fe (CrPt₃, FePt, FePt₃ and Fe₃Pt) lay about as far below.", "r²SCAN can give a metal moments that are too large, or that the real one lacks, and can choose the wrong order."], "structure": {"cell": {"a": 8.1, "b": 4.97, "c": 8.706}, "sites": [["Co", "2a", 0, 0, 0.002], ["Co", "2a", 0, 0, 0.5], ["Co", "4c", 0.243, 0, 0.6668], ["Co", "4c", 0.2506, 0, 0.1653], ["Co", "4d", 0, 0.2479, 0.2493], ["Co", "4e", 0.5, 0.2483, 0.7515], ["Co", "8f", 0.2446, 0.246, 0.9135], ["Ni", "2b", 0.5, 0, 0.9991], ["Pd", "2b", 0.5, 0, 0.5005]], "relaxed_in": "r²SCAN", "before_relaxation": {"source": "a calculated one from the Alexandria database", "space_group": "Amm2", "cell": {"a": 8.132, "b": 5.044, "c": 8.768}, "sites": [["Co", "2a", 0, 0, 0], ["Co", "2a", 0, 0, 0.4984], ["Co", "4c", 0.2443, 0, 0.6677], ["Co", "4c", 0.2512, 0, 0.1657], ["Co", "4d", 0, 0.2484, 0.2485], ["Co", "4e", 0.5, 0.2481, 0.7497], ["Co", "8f", 0.2436, 0.2458, 0.9142], ["Ni", "2b", 0.5, 0, 0.9976], ["Pd", "2b", 0.5, 0, 0.4986]]}}, "values": {"formation_energy_eV_per_atom": 0.04, "energy_above_hull_meV_per_atom": 47, "cohesive_energy_eV_per_atom": 4.64, "band_gap_eV": 0.0, "states_at_fermi_level_per_eV_per_atom": 0.82, "unenhanced_sommerfeld_coefficient_mJ_per_K2_per_mol_of_atoms": 1.92, "density_g_per_cm3": 9.38, "volume_Å3_per_atom": 10.95, "magnetic_order": "ferromagnetic", "kind_of_order_is_decided_in_this_method": true, "net_moment_μB_per_formula_unit": 26.11, "dimensions_of_bonding": 3, "is_polar": true, "nearest_neighbours_Å": {"Co–Co": 2.44, "Co–Ni": 2.48, "Ni–Pd": 2.49}, "neighbours": {"Co1, Co2 and Co5": "12 Co at 2.44 to 2.53 Å [anticuboctahedron]", "Co3": "11 Co at 2.44 to 2.54 Å and 1 Pd at 2.54 Å [anticuboctahedron]", "Co4": "11 Co at 2.48 to 2.51 Å and 1 Ni at 2.49 Å [anticuboctahedron]", "Co6": "8 Co at 2.47 to 2.53 Å, 2 Ni at 2.48 and 2.53 Å and 2 Pd at 2.50 and 2.51 Å [anticuboctahedron]", "Co7": "10 Co at 2.44 to 2.54 Å, 1 Ni at 2.52 Å and 1 Pd at 2.54 Å [anticuboctahedron]", "Ni": "10 Co at 2.48 to 2.53 Å and 2 Pd at 2.49 Å [anticuboctahedron]", "Pd": "2 Ni at 2.49 Å and 10 Co (2 at 2.50, 2 at 2.51 and 6 at 2.54 Å) [anticuboctahedron]"}, "lowest_mixture_of_other_formulas": [{"formula": "Co", "share_of_atoms": 0.656}, {"formula": "Co3Ni", "space_group": "P6_3/mmc", "share_of_atoms": 0.25, "formation_energy_eV_per_atom": -0.021, "structure_is_from": "the Materials Project"}, {"formula": "CoPd2", "space_group": "I4/mmm", "share_of_atoms": 0.094, "formation_energy_eV_per_atom": -0.025, "structure_is_from": "Alexandria"}], "energy_above_that_mixture_meV_per_atom": 47}, "run_times": {"relaxation_and_ground_state": ["The learned potential PET-OMat, first guess at the structure, which DFT may not use (16 atoms): 9 s on 4 vCPUs (AMD EPYC).", "r²SCAN single point, 2 runs (16 atoms): 38 s (48 k-points, spin-polarised) and 50 s (180 k-points, light settings) on 4 vCPUs (Intel Xeon).", "r²SCAN single point, 52 runs (spin-polarised): from 21 s to 5.3 min (both of those: 32 atoms, 90 k-points, light settings) on 16 vCPUs, summing to 54 min.", "r²SCAN relaxation, 7 runs (16 atoms, spin-polarised): from 25 s (240 k-points, 2 steps) to 5.7 min (1,200 k-points, 7 steps) on 16 vCPUs, summing to 21 min.", "r²SCAN single point with band energies (16 atoms, 1,296 k-points, bands at 223 k-points, spin-polarised): 3.1 min on 16 vCPUs (Intel Xeon).", "Together these used 21 vCPU-hours."]}}